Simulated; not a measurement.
{"formula": "Na2Se", "space_group": "Fm-3m", "property": "effective masses", "method": {"name": "r²SCAN+rVV10 without spin–orbit coupling or phonons, as the bare bands' conductivity masses, averaged over each edge's carriers at 300 K", "program": "The DFT code and BoltzTraP2 26.3.1", "known_error": "In our tests against HSE06 with spin–orbit coupling, r²SCAN's mean masses were 8% off for the electrons of 12 semiconductors and 13% off for the holes of nine, which were mostly too light."}, "notes": ["The distance to the next band is the least at one k-point, among the states within 0.1 eV of the edge.", "Spin–orbit coupling splits a degenerate valence top, and in our tests on nine cubic crystals made the holes' density-of-states mass 1.8 times lighter.", "The remaining notes are on the crystal's structure and ground state.", "The gap in r²SCAN+rVV10 is typically 20 to 30% too narrow, by our tests."], "caution": "The crystal's structure or ground state is in some doubt; see the notes after the results.", "values": {"electron_mass_mₑ": 0.27, "electron_density_of_states_mass_mₑ": 0.26, "effective_density_of_conduction_states_at_300_K_per_cm3": 3.3e+18, "conduction_bottom_at": "Γ", "distance_to_the_next_conduction_band_eV": 4.97, "hole_mass_mₑ": 2.3, "hole_density_of_states_mass_mₑ": 9.1, "effective_density_of_valence_states_at_300_K_per_cm3": 6.9e+20, "valence_top_at": "Γ", "distance_to_the_next_valence_band_eV": 0.0}, "structure": {"cell": {"a": 6.751}, "sites": [["Na", "8c", 0.25, 0.25, 0.25], ["Se", "4a", 0, 0, 0]], "relaxed_in": "r²SCAN+rVV10", "starting_structure": "a measured one from the Crystallography Open Database"}, "ground_state": {"method": "r²SCAN+rVV10", "program": "dft", "energy_above_hull_meV_per_atom": 0, "magnetic_order": "none"}, "notes_on_the_results": {"notes": ["Three bands meet at the valence top.", "The remaining notes are on the crystal's structure and ground state.", "Learned potentials relaxed some other structures of this formula and put them higher, and DFT didn't calculate them, so one may still be lower."]}, "run_times": {"this_property": ["r²SCAN+rVV10 single point with band energies, 7 runs (3 atoms, 5×5×5 k-mesh): from 3 s (bands at 35 k-points) to 7 s (bands at 320 k-points) on 4 vCPUs (AMD EPYC), summing to 38 s.", "BoltzTraP2, band interpolation and Boltzmann transport (3 atoms, 4 bands, 404 irreducible k-points): 35 s on 4 vCPUs (AMD EPYC).", "Together these used 4.9 vCPU-minutes."]}}